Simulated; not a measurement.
{"formula": "CrRh6Ir2", "space_group": "C2/m", "property": "plasma frequency and Fermi velocity", "method": {"name": "r²SCAN", "program": "The DFT code and BoltzTraP2 26.3.1", "known_error": "In our tests on 28 metals, its plasma frequencies missed the measured ones by 13% in the median and were mostly too high, most of all in the magnets Fe and FeSn, at 1.7 and 2.6 times the measured."}, "notes": ["These are the figures of the magnetic order that is given, and can change much with that order.", "The remaining notes are on the crystal's structure and ground state.", "r²SCAN puts the magnetic metals Cr, Fe and Co too low in energy beside many of their compounds, so one that has been made can seem unstable, most of all where that element is among its competing phases.", "r²SCAN can give a metal moments that are too large, or that the real one lacks, and can choose the wrong order."], "caution": "Some of these results are doubtful; see the notes after them.", "structure": {"cell": {"a": 13.993, "b": 2.697, "c": 6.73, "beta": 103.3}, "sites": [["Cr", "2a", 0, 0, 0], ["Rh", "4i", 0.0731, 0, 0.6684], ["Rh", "4i", 0.2565, 0, 0.3279], ["Rh", "4i", 0.338, 0, 0.0021], ["Ir", "4i", 0.4084, 0, 0.6735]], "relaxed_in": "r²SCAN", "starting_structure": "a calculated one from the Alexandria database"}, "values": {"plasma_frequency_eV": null, "rms_fermi_velocity_1e5_m_per_s": null, "resistivity_times_mean_free_path_1e-16_ohm_m2": null}, "ground_state": {"method": "r²SCAN", "program": "dft", "energy_above_hull_meV_per_atom": 30, "magnetic_order": "antiferromagnetic"}, "notes_on_the_results": {"notes": ["The sums over the Fermi surface are at 300 K, without spin–orbit coupling. The plasma frequency is Drude's, unscreened. All electrons are taken to have one mean free path λ, which isn't calculated. Correlations that make electrons heavier are left out. The figures below failed a check, so they are only a guide, and aren't given as values.", "The plasma frequency is 5.43 eV along b, 4.16 at 4° from the normal to the ab plane and 3.78 at 4° from a, with a root mean square of 4.51. The root-mean-square velocity is 3.13 × 10⁵ m/s. On their own k-mesh, these sums have 1.09 states per eV and atom at the Fermi level.", "The resistivity times λ is 6.23 × 10⁻¹⁶ Ω m² along b, 9.10 at 4° from the normal to the ab plane and 11.7 at 4° from a, with a harmonic mean of 8.44.", "These figures aren't quite converged: between the two densest k-meshes that were used, the lowest, the middle and the highest plasma frequency differ by 0.23, 0.23 and 0.17 eV, and their root mean square by 4%.", "These figures fail our check of the slopes at some points, where the interpolated ones are about 7% too shallow."]}, "run_times": {"this_property": ["r²SCAN single point with band energies, 60 runs (18 atoms, 360 k-points, spin-polarised): from 52 s (bands at 160 k-points) to 5.0 min (bands at 303 k-points) on 16 vCPUs, summing to 2.2 h.", "BoltzTraP2, band interpolation and Boltzmann transport, 3 runs (18 atoms, 36 bands): from 6 s (163 irreducible k-points) to 16 s (1,216 irreducible k-points) on 4 vCPUs (Intel Xeon), summing to 30 s.", "BoltzTraP2, band interpolation and Boltzmann transport, 2 runs (18 atoms, 36 bands): 27 s (3,376 irreducible k-points) and 5.4 min (10,012 irreducible k-points) on 32 vCPUs.", "Together these used 38 vCPU-hours."]}}